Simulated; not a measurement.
{"formula": "Mg4In3Sn2", "space_group": "P-1", "property": "Bader charges", "method": {"name": "r²SCAN, with Bader's analysis of the density", "program": "our DFT code", "known_error": "In our tests on over 100 crystals, our DFT code's and VASP's mean charges of an element differed by 0.01 e in the median, and by about 0.3 e at most, in perchlorates, where our DFT code's match a calculation with all the electrons."}, "notes": ["Sites are numbered by element in the order of the structure's list, and are given only where an element's atoms differ by 0.05 e or more.", "A Bader charge is not an oxidation state: in a salt it's usually smaller, and in an alloy it also counts how the atoms share the space.", "Our own script averages the atoms' charges, and gives any maximum of the density on a bond between two like atoms of a non-metal or metalloid to those atoms.", "Electrons between the atoms, as in an electride, count as an atom's unless the density has a maximum there.", "The values leave out spin–orbit coupling."], "structure": {"cell": {"a": 4.472, "b": 5.411, "c": 9.919, "alpha": 101.96, "beta": 90.45, "gamma": 114.85}, "sites": [["Mg", "2i", 0.0052, 0.0064, 0.3316], ["Mg", "2i", 0.3347, 0.6664, 0.1117], ["In", "1a", 0, 0, 0], ["In", "2i", 0.3362, 0.6674, 0.4408], ["Sn", "2i", 0.3328, 0.6709, 0.7897]], "relaxed_in": "r²SCAN", "starting_structure": "a calculated one from the Alexandria database"}, "values": {"mean_charges_e": {"Mg": 1.43, "In": -0.89, "Sn": -1.52}, "charges_of_unlike_sites_e": {"In1": -1.12, "In2": -0.78}, "mean_basin_volumes_Å3": {"Mg": 8.3, "In": 33.2, "Sn": 39.5}}, "ground_state": {"method": "r²SCAN", "program": "our DFT code", "energy_above_hull_meV_per_atom": 91, "magnetic_order": "none"}, "run_times": {"this_property": ["Our DFT code, r²SCAN single point with Bader charges (9 atoms, 432 k-points): 17 s on 16 vCPUs (AMD EPYC)."]}}